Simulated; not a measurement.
{"formula": "Rb2CdSnSe4", "space_group": "I-42m", "property": "Bader charges", "method": {"name": "r²SCAN+rVV10, with Bader's analysis of the density", "program": "our DFT code", "known_error": "In our tests on over 100 crystals, our DFT code's and VASP's mean charges of an element differed by 0.01 e in the median, and by about 0.3 e at most, in perchlorates, where our DFT code's match a calculation with all the electrons."}, "notes": ["A Bader charge is not an oxidation state: in a salt it's usually smaller, and in an alloy it also counts how the atoms share the space.", "Our own script averages the atoms' charges, and gives any maximum of the density on a bond between two like atoms of a non-metal or metalloid to those atoms.", "The values leave out spin–orbit coupling.", "The remaining notes are on the crystal's structure and ground state.", "The gap in r²SCAN+rVV10 is typically 20 to 30% too narrow, by our tests.", "With spin–orbit coupling a gap in r²SCAN+rVV10 is usually too narrow, so it needn't be nearer the real one than the gap without."], "values": {"mean_charges_e": {"Rb": 0.8, "Cd": 0.79, "Sn": 1.27, "Se": -0.91}, "mean_basin_volumes_Å3": {"Rb": 25.8, "Cd": 21.5, "Sn": 20.5, "Se": 36.4}}, "structure": {"cell": {"a": 8.259, "c": 7.007}, "sites": [["Rb", "4c", 0, 0.5, 0], ["Cd", "2a", 0, 0, 0], ["Sn", "2b", 0, 0, 0.5], ["Se", "8i", 0.1676, 0.1676, 0.2659]], "relaxed_in": "r²SCAN+rVV10", "starting_structure": "a calculated one, made by putting other elements into a structure from the Materials Project or the Crystallography Open Database and relaxing it with the learned potential PET-OMat"}, "ground_state": {"method": "r²SCAN+rVV10", "program": "our DFT code", "energy_above_hull_meV_per_atom": 0, "magnetic_order": "none"}, "run_times": {"this_property": ["Our DFT code, r²SCAN+rVV10 single point with Bader charges (8 atoms, 192 k-points): 57 s on 4 vCPUs (Intel Xeon)."]}}